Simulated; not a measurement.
{"formula": "CoAl5", "space_group": "I4/mcm", "property": "electric field gradients and quadrupole couplings", "method": {"name": "r²SCAN", "program": "dft", "known_error": "In our tests on 74 crystals, 83 quadrupole couplings of various elements lay typically 10% from the measured ones, and within 25% four times in five, though small ones can be far off."}, "notes": ["The gradients are for atoms at rest. Vzz is the tensor's principal value of largest size. A coupling is the size of eQVzz/h, for the isotope's tabulated quadrupole moment Q (Stone, IAEA, INDC(NDS)-0833, 2021). A site's number counts its element's sites in the structure's order.", "The remaining notes are on the crystal's structure and ground state.", "r²SCAN puts the magnetic metals Cr, Fe and Co too low in energy beside many of their compounds, so one that has been made can seem unstable, most of all where that element is among its competing phases."], "caution": "Some of these results are doubtful; see the notes after them.", "structure": {"cell": {"a": 6.228, "c": 9.465}, "sites": [["Co", "4a", 0, 0, 0.25], ["Al", "4c", 0, 0, 0], ["Al", "16l", 0.1566, 0.6566, 0.1458]], "relaxed_in": "r²SCAN", "starting_structure": "a calculated one, made by putting other elements into a structure from the Materials Project or the Crystallography Open Database and relaxing it with the learned potential PET-OMat"}, "values": {"sites": {"Co": {"Vzz_1e21_V_per_m2": 1.44, "asymmetry": 0.0, "isotope": "59Co", "quadrupole_coupling_size_MHz": 14.6, "highest_NQR_line_MHz": 3.14}, "Al1": {"Vzz_1e21_V_per_m2": -4.32, "asymmetry": 0.0, "Vzz_axis": "along c (towards a neighbouring Co)", "isotope": "27Al", "quadrupole_coupling_size_MHz": 15.3, "highest_NQR_line_MHz": 4.6}, "Al2": {"Vzz_1e21_V_per_m2": 1.55, "asymmetry": 0.27, "Vzz_axis": "at 78° to its shortest bond (to Co)", "isotope": "27Al", "quadrupole_coupling_size_MHz": 5.48, "highest_NQR_line_MHz": 1.62}}}, "ground_state": {"method": "r²SCAN", "program": "dft", "energy_above_hull_meV_per_atom": 30, "magnetic_order": "none"}, "notes_on_the_results": {"notes": ["By Löwdin's projections, Al1's p orbital along the axis of Vzz holds 0.86 electrons, and the two across it 0.66 each on average; Al2's p orbital along the axis of Vzz holds 0.66 electrons, and the two across it 0.76 each on average. These counts move charge from anions to cations, so they compare only between sites with like neighbours, and to about 0.03 electron. In our tests an imbalance of under 0.2 electron followed the gradient poorly.", "At Co, a coarser mesh of k-points may change the gradient by up to a quarter, or by 0.04 × 10²¹ V/m² where it is small."]}, "run_times": {"this_property": ["r²SCAN single point with electric field gradients (12 atoms, 10×10×10 k-mesh): 6 s on 16 vCPUs (AMD EPYC).", "r²SCAN single point with electric field gradients (12 atoms, 8×8×8 k-mesh): 15 s on 4 vCPUs (Intel Xeon).", "r²SCAN single point (12 atoms, 8×8×8 k-mesh): 12 s on 4 vCPUs (AMD EPYC).", "Together these used 3.4 vCPU-minutes."]}}